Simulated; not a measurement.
{"formula": "HfAl4C4", "space_group": "P-3m1", "property": "vacancy", "of": {"defect": "Hf vacancy", "charge": 0}, "method": {"name": "r²SCAN supercell, relaxed in a fixed cell", "program": "dft", "known_error": "In 25 pure metals the vacancy's energy was 0.3 eV from the measured one on average and up to 1.1 eV off; no alloy or metallic compound was checked, and of magnetic compounds only two oxides, whose O vacancies were 0.3 and 0.9 eV too high."}, "notes": ["The values leave out spin–orbit coupling."], "values": {"formation_energy_with_its_atom_put_in_its_element_eV": null, "element_as": null, "change_of_net_moment_muB": null}, "structure": {"cell": {"a": 3.326, "c": 21.924}, "sites": [["Hf", "2d", "1/3", "2/3", 0.0608], ["Al", "2c", 0, 0, 0.165], ["Al", "2c", 0, 0, 0.3514], ["Al", "2d", "1/3", "2/3", 0.5454], ["Al", "2d", "1/3", "2/3", 0.7322], ["C", "1a", 0, 0, 0], ["C", "1b", 0, 0, 0.5], ["C", "2c", 0, 0, 0.2531], ["C", "2d", "1/3", "2/3", 0.6328], ["C", "2d", "1/3", "2/3", 0.8768]], "relaxed_in": "r²SCAN", "starting_structure": "a calculated one from the Materials Cloud three-dimensional crystals database, as copied in the data set Massive Atomic Diversity"}, "ground_state": {"method": "r²SCAN", "program": "dft", "energy_above_hull_meV_per_atom": 12, "magnetic_order": "none"}, "notes_on_the_results": {"notes": ["Its energy isn't settled. It seems to shift the Fermi level of so small a supercell, which can make its energy far too high. In a supercell of 126 atoms that repeats every 8.8 Å, the calculation gave 8.08 eV for the vacancy, against hcp Hf (space group P6_3/mmc). A lone vacancy's energy in this crystal may be very different, so nothing here counts as a value. A learned potential (PET-OMat) gave DFT its first guess. Two further starting structures for DFT had two opposite C inside the vacancy as a dimer, which published calculations find lowest in rock-salt carbides of Ti, Zr, Hf and V, though not of Nb or Ta (Smirnova et al., arXiv:2310.04841). Those gave no lower form."]}, "run_times": {"this_property": ["Choice of a supercell: 1 s on 16 vCPUs (Intel Xeon).", "The learned potential PET-OMat, relaxations of a supercell with a vacancy (125 atoms, 1 defect position): 76 s on 16 vCPUs (AMD EPYC).", "r²SCAN relaxation in a fixed cell, 5 runs (12 k-points): from 67 s (125 atoms, 4 steps) to 4.2 min (125 atoms, 8 steps) on 16 vCPUs, summing to 11 min.", "r²SCAN single point, 3 runs: from 49 s (18 atoms, 784 k-points) to 7.8 min (125 atoms, 112 k-points) on 16 vCPUs (AMD EPYC), summing to 9.5 min.", "r²SCAN single point (18 atoms, 84 k-points): 21 s on 4 vCPUs (AMD EPYC).", "Together these used 5.9 vCPU-hours.", "Its runs, timed or not, include those on the perfect crystal, but not any shared ones behind its element's energy."]}}